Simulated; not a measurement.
{"material": "amorphous SiO₂/largely crystalline HfO₂ with an oxide layer of 75% Ac and 25% Eu", "family": "dipole layers between amorphous silica and largely crystalline hafnia", "design": {"dopant": "Eu", "codopant": "Ac", "share": 75}, "added_cations_1e14_per_cm2": {"Ac": 5.44, "Eu": 1.81}, "method": "Learned potentials made this structure. NEP89 quenched the two films, and PET-MAD relaxed them, and then, with every mass set to 25 u, melted the middle of the stack at 5000 K, held it at 3200 K for 4.5 ps, cooled it to 1400 K in 9 ps and then to 100 K, and relaxed it. r²SCAN in VASP at 420 eV (PAW, Γ point, dipole correction) then relaxed it for up to 12 steps, towards 0.12 eV/Å. Atoms tagged 0 stayed where the potentials put them, and those tagged 2 moved as one body. A threshold shift is the vacuum step of a blank, which is the same stack with a layer of HfO₂, less this stack's. The learned potential is poor for open 4f shells, so it melted Y in place of Eu, and only the DFT relaxation tells the two apart. There Eu is trivalent, with its 4f electrons held in the core, so their levels are left out of the gap. Our DFT code has no PAW file of Eu, Gd or Yb with 4f in the core, so VASP calculated these cells. The undoped ones are our DFT code's.", "check_against_measurements": "This method missed its check: for six elements, differences between mean shifts were 0.32 V off, where 0.25 was allowed and predicting no change gives 0.44. That supports a large change's direction, and not its size. The other quantities are unchecked. No measured shift was compared for Ac. No measured shift was compared for Eu.", "limits": "There is no silicon channel, gate metal or fixed charge, and the layer was put at the interface by hand. The potentials have no explicit long-range electrostatics. PET-MAD's energies favour large dipoles more than r²SCAN's do, so it probably exaggerates differences between layers. The slab's free faces can set its gap. The melt's height is fixed by an assumed volume for each oxide, which the added thickness mostly repeats.", "note": "This is one small glass. Its step scatters from glass to glass by 0.6 to 1.2 V, depending on the layer, so only the mean of many is a prediction. A state's shares are of its weight inside VASP's PAW spheres, and another division would give other shares.", "zero_of_the_shifts": "The blank only adds HfO₂ to HfO₂, which should shift nothing, yet its vacuum step lies 0.26 ± 0.05 V from that of the stack with no layer, for an unknown cause. So the zero of these shifts is unsure by about that much, and those from the blank were mostly more negative than the measured ones.", "threshold_shift_of_all_cells_V": {"mean": -0.591, "standard_error": 0.068, "cells": 127, "mean_from_the_stack_with_no_layer": -0.326}, "r2SCAN": {"vacuum_step_hafnia_less_silica_eV": -0.903, "slab_gap_eV": 3.723, "highest_filled_state_shares": {"O": 0.91, "Si": 0.01, "Hf": 0.01, "Ac": 0.07, "Eu": 0.0}, "lowest_empty_state_shares": {"O": 0.15, "Si": 0.0, "Hf": 0.85, "Ac": 0.0, "Eu": 0.0}, "threshold_shift_V": -0.486, "largest_force_left_eV_per_angstrom": 0.106, "dopants": {"Ac": {"effective_coordination_number": 5.61, "oxygen_bond_angstrom": 2.531, "share_of_its_oxygens_on_Si": 0.38, "share_of_its_oxygens_on_Hf": 0.62}, "Eu": {"effective_coordination_number": 5.95, "oxygen_bond_angstrom": 2.33, "share_of_its_oxygens_on_Si": 0.55, "share_of_its_oxygens_on_Hf": 0.55}}, "Si_O_Si_bridges": 43, "oxygens_on_one_Si": 10, "O_O_bonds": 0}, "structure_from_the_learned_potentials": {"cell_angstrom": [10.5, 10.5, 30.0], "elements": "O O O Si O O Si Si O O O O O O Si O O Si Si O O O Si O O Si Si Si Si O O O Si Si O O O O O O O O O Si O Si O O O O O O Si Si Si O Si O Si O Si O O Si O Si Si O O O O O O O Hf O O O Hf O O O Hf O O O O Hf Hf Hf O Hf Hf Hf O Hf Hf O Hf O Hf Hf O O O Hf Hf O O O O O Hf O O O Hf O O O Hf Hf O Hf O Hf Hf O O O O O O O O O Hf O O O O O O O O O Ac Ac O Ac Eu O O O Eu O O Ac O Ac O O Ac O", "tags": "00101011101100111000011000001111010101111000110011001100011111110000110021212221121112122211212111211121221221111212221222212111111222112222121211111111111111111111", "positions_angstrom": [[1.993, 1.491, 9.065], [4.124, 2.274, 7.668], [0.612, 9.125, 13.061], [9.264, 4.665, 6.144], [9.17, 7.608, 12.293], [5.684, 2.677, 5.636], [6.179, 9.393, 8.698], [1.586, 2.344, 12.028], [8.384, 0.859, 11.03], [8.797, 4.752, 7.698], [3.074, 9.236, 16.327], [0.903, 5.702, 9.873], [2.145, 7.383, 8.128], [10.11, 0.345, 8.82], [6.015, 7.368, 9.945], [5.315, 7.784, 16.053], [3.777, 3.758, 9.614], [0.971, 0.713, 8.057], [4.201, 2.12, 6.062], [4.209, 0.537, 5.7], [8.827, 8.846, 6.153], [1.125, 1.928, 13.52], [9.58, 1.481, 10.063], [0.707, 1.694, 6.774], [6.186, 9.282, 6.133], [2.077, 8.446, 6.895], [9.853, 7.606, 6.463], [4.667, 9.713, 6.521], [5.071, 4.598, 10.126], [6.687, 7.63, 13.329], [7.668, 5.388, 13.051], [6.562, 4.407, 9.44], [0.854, 7.152, 9.092], [8.874, 4.264, 13.035], [7.365, 2.613, 7.767], [5.146, 4.056, 11.657], [4.688, 10.034, 8.109], [5.926, 1.593, 12.262], [2.877, 5.427, 15.044], [0.61, 8.179, 10.396], [8.162, 2.825, 12.792], [10.065, 7.369, 8.089], [2.804, 2.816, 5.489], [7.881, 3.848, 8.685], [5.88, 9.015, 10.295], [7.57, 1.368, 12.373], [1.689, 9.894, 7.5], [1.978, 3.761, 7.766], [1.014, 6.542, 12.393], [7.23, 6.782, 10.824], [3.549, 8.567, 6.22], [7.71, 10.076, 8.156], [4.643, 2.66, 12.389], [0.721, 5.228, 11.424], [2.926, 2.761, 8.635], [8.186, 3.61, 5.47], [1.425, 3.113, 6.381], [6.303, 7.741, 8.375], [4.254, 8.833, 15.304], [7.918, 0.369, 13.629], [7.726, 6.891, 12.355], [9.713, 4.714, 11.707], [4.844, 6.222, 10.101], [0.247, 7.992, 11.997], [9.304, 6.249, 5.727], [7.235, 2.443, 6.145], [7.643, 9.903, 6.546], [7.726, 0.898, 5.854], [8.979, 2.944, 9.596], [1.669, 3.986, 11.838], [0.268, 4.088, 5.81], [0.856, 7.983, 5.912], [8.391, 4.821, 24.477], [9.673, 8.197, 20.818], [1.847, 3.068, 24.101], [3.526, 1.73, 16.199], [8.389, 1.322, 24.473], [0.375, 10.07, 22.716], [9.762, 8.319, 23.002], [4.206, 1.305, 20.895], [4.521, 8.38, 20.898], [0.373, 3.071, 22.714], [2.616, 0.466, 17.339], [9.421, 8.96, 15.426], [9.164, 4.819, 20.832], [3.098, 10.076, 22.518], [2.091, 8.356, 20.23], [1.848, 10.069, 24.103], [1.848, 6.568, 24.097], [7.098, 6.569, 24.105], [4.296, 4.908, 20.75], [5.527, 1.571, 19.183], [4.514, 8.321, 23.0], [0.646, 7.32, 19.388], [3.142, 8.321, 24.469], [8.482, 10.077, 20.374], [6.259, 7.719, 17.903], [7.327, 8.463, 19.653], [7.094, 3.069, 24.102], [4.367, 10.396, 18.624], [8.321, 2.942, 20.396], [8.202, 6.628, 20.373], [0.699, 1.32, 24.529], [4.504, 3.188, 13.907], [3.142, 4.819, 24.468], [9.761, 1.319, 23.002], [10.113, 1.457, 17.665], [5.95, 8.323, 24.53], [5.624, 3.068, 22.712], [1.914, 0.57, 19.325], [9.61, 1.326, 20.873], [3.619, 7.886, 14.179], [3.302, 10.031, 20.372], [3.1, 6.571, 22.514], [7.79, 7.022, 16.674], [5.626, 6.571, 22.715], [4.509, 1.319, 23.002], [0.701, 4.822, 24.527], [9.336, 6.7, 18.715], [8.349, 10.07, 22.518], [7.097, 10.07, 24.102], [9.76, 4.82, 23.002], [8.392, 8.319, 24.475], [5.295, 4.676, 18.61], [0.701, 8.317, 24.528], [3.494, 6.697, 20.367], [9.134, 8.526, 17.328], [6.514, 3.46, 19.728], [0.671, 8.127, 17.604], [6.549, 1.776, 17.576], [7.128, 1.01, 20.307], [8.348, 6.57, 22.519], [0.376, 6.569, 22.708], [5.95, 4.819, 24.526], [9.417, 10.188, 18.567], [5.228, 10.048, 14.854], [4.513, 4.819, 22.998], [5.948, 1.319, 24.528], [3.095, 3.065, 22.514], [3.14, 1.321, 24.477], [6.872, 5.982, 19.029], [8.346, 3.073, 22.518], [0.477, 5.424, 16.45], [5.628, 10.07, 22.709], [4.093, 3.035, 18.684], [3.219, 2.003, 11.86], [5.036, 5.731, 14.454], [8.838, 4.743, 16.79], [4.476, 6.648, 18.57], [2.183, 3.1, 20.098], [10.238, 0.36, 14.422], [9.344, 1.94, 15.959], [0.392, 1.757, 11.046], [7.21, 9.373, 17.127], [7.222, 9.01, 14.884], [1.762, 5.722, 19.725], [9.231, 3.034, 18.629], [1.742, 3.486, 15.476], [5.763, 4.622, 16.659], [1.404, 7.302, 15.246], [1.32, 2.515, 17.744], [0.845, 0.302, 16.366], [5.778, 1.814, 15.505], [9.672, 4.343, 14.399]]}, "structure_after_r2SCAN": {"cell_angstrom": [10.5, 10.5, 30.0], "elements": "O O O Si O O Si Si O O O O O O Si O O Si Si O O O Si O O Si Si Si Si O O O Si Si O O O O O O O O O Si O Si O O O O O O Si Si Si O Si O Si O Si O O Si O Si Si O O O O O O O Hf O O O Hf O O O Hf O O O O Hf Hf Hf O Hf Hf Hf O Hf Hf O Hf O Hf Hf O O O Hf Hf O O O O O Hf O O O Hf O O O Hf Hf O Hf O Hf Hf O O O O O O O O O Hf O O O O O O O O O Ac Ac O Ac Eu O O O Eu O O Ac O Ac O O Ac O", "tags": "00101011101100111000011000001111010101111000110011001100011111110000110021212221121112122211212111211121221221111212221222212111111222112222121211111111111111111111", "positions_angstrom": [[1.993, 1.491, 9.065], [4.124, 2.274, 7.668], [0.752, 9.062, 12.983], [9.264, 4.665, 6.144], [9.235, 7.593, 12.233], [5.684, 2.677, 5.636], [6.181, 9.393, 8.699], [1.665, 2.302, 11.91], [8.372, 0.808, 10.944], [8.797, 4.752, 7.698], [3.235, 9.154, 16.199], [0.926, 5.68, 9.794], [2.145, 7.383, 8.128], [10.11, 0.345, 8.82], [6.076, 7.353, 9.913], [5.5, 7.743, 15.924], [3.779, 3.81, 9.556], [0.971, 0.713, 8.057], [4.201, 2.12, 6.062], [4.209, 0.537, 5.7], [8.827, 8.846, 6.153], [1.299, 1.875, 13.408], [9.576, 1.47, 10.038], [0.707, 1.694, 6.774], [6.186, 9.282, 6.133], [2.077, 8.446, 6.895], [9.853, 7.606, 6.463], [4.667, 9.713, 6.521], [5.084, 4.606, 10.098], [6.706, 7.592, 13.112], [7.747, 5.362, 12.913], [6.554, 4.43, 9.379], [0.854, 7.152, 9.092], [8.929, 4.215, 12.9], [7.365, 2.613, 7.767], [5.2, 3.999, 11.589], [4.688, 10.034, 8.109], [5.949, 1.535, 12.183], [3.048, 5.401, 15.017], [0.648, 8.178, 10.359], [8.151, 2.81, 12.655], [10.065, 7.369, 8.089], [2.804, 2.816, 5.489], [7.881, 3.848, 8.685], [5.935, 8.994, 10.289], [7.592, 1.327, 12.296], [1.689, 9.894, 7.5], [1.978, 3.761, 7.766], [1.065, 6.475, 12.302], [7.377, 6.76, 10.652], [3.549, 8.567, 6.22], [7.71, 10.076, 8.156], [4.662, 2.594, 12.288], [0.766, 5.175, 11.332], [2.926, 2.761, 8.635], [8.186, 3.61, 5.47], [1.425, 3.113, 6.381], [6.28, 7.747, 8.33], [4.42, 8.783, 15.168], [7.992, 0.367, 13.55], [7.801, 6.853, 12.214], [9.759, 4.652, 11.564], [4.891, 6.237, 10.141], [0.321, 7.94, 11.953], [9.304, 6.249, 5.727], [7.235, 2.443, 6.145], [7.643, 9.903, 6.546], [7.726, 0.898, 5.854], [8.974, 2.934, 9.575], [1.736, 3.94, 11.706], [0.268, 4.088, 5.81], [0.856, 7.983, 5.912], [8.671, 4.695, 24.272], [9.95, 8.08, 20.644], [2.126, 2.942, 23.896], [3.715, 1.638, 16.065], [8.668, 1.196, 24.268], [0.655, 9.943, 22.511], [10.041, 8.192, 22.797], [4.501, 1.154, 20.716], [4.791, 8.235, 20.706], [0.653, 2.944, 22.509], [2.816, 0.389, 17.197], [9.61, 8.85, 15.322], [9.406, 4.697, 20.66], [3.378, 9.95, 22.313], [2.369, 8.21, 20.034], [2.127, 9.943, 23.898], [2.127, 6.442, 23.892], [7.378, 6.443, 23.9], [4.576, 4.795, 20.574], [5.79, 1.444, 18.984], [4.793, 8.195, 22.794], [0.896, 7.185, 19.222], [3.421, 8.195, 24.264], [8.73, 9.96, 20.189], [6.464, 7.628, 17.766], [7.586, 8.341, 19.521], [7.374, 2.942, 23.897], [4.616, 10.268, 18.446], [8.572, 2.802, 20.214], [8.449, 6.507, 20.185], [0.978, 1.194, 24.324], [4.45, 3.113, 13.789], [3.421, 4.692, 24.263], [10.041, 1.193, 22.797], [10.327, 1.34, 17.513], [6.23, 8.197, 24.325], [5.903, 2.942, 22.506], [2.177, 0.424, 19.202], [9.875, 1.197, 20.7], [3.801, 7.844, 14.027], [3.58, 9.893, 20.173], [3.38, 6.445, 22.308], [7.958, 6.929, 16.543], [5.906, 6.445, 22.51], [4.788, 1.192, 22.797], [0.98, 4.696, 24.322], [9.57, 6.596, 18.555], [8.629, 9.943, 22.313], [7.376, 9.943, 23.897], [10.039, 4.694, 22.797], [8.671, 8.193, 24.27], [5.565, 4.549, 18.436], [0.98, 8.19, 24.323], [3.748, 6.566, 20.162], [9.329, 8.384, 17.2], [6.794, 3.328, 19.504], [0.879, 8.082, 17.504], [6.815, 1.577, 17.388], [7.395, 0.898, 20.121], [8.628, 6.443, 22.314], [0.656, 6.442, 22.503], [6.229, 4.693, 24.321], [9.613, 10.088, 18.39], [5.379, 10.014, 14.745], [4.792, 4.693, 22.792], [6.227, 1.192, 24.323], [3.374, 2.939, 22.31], [3.42, 1.195, 24.272], [7.092, 5.884, 18.89], [8.625, 2.947, 22.313], [0.59, 5.368, 16.333], [5.907, 9.944, 22.504], [4.379, 2.909, 18.497], [3.282, 1.951, 11.639], [5.16, 5.696, 14.305], [8.954, 4.595, 16.646], [4.701, 6.489, 18.373], [2.45, 2.978, 19.917], [10.39, 0.318, 14.298], [9.572, 1.92, 15.844], [0.386, 1.738, 11.012], [7.427, 9.258, 17.05], [7.373, 8.911, 14.763], [2.037, 5.594, 19.527], [9.504, 2.91, 18.496], [1.9, 3.43, 15.371], [6.078, 4.457, 16.496], [1.573, 7.28, 15.159], [1.562, 2.337, 17.623], [1.041, 0.21, 16.221], [5.953, 1.833, 15.332], [9.76, 4.245, 14.236]]}, "run_times": ["melt and quench of 2 cells with the learned potential PET-MAD, 64 runs (164 atoms): 3,180 to 7,196 s each on 4 vCPUs (AMD EPYC).", "r²SCAN relaxation in VASP, 128 runs (164 atoms): 1,221 to 12,076 s each on 16 vCPUs (AMD EPYC, Intel Xeon).", "HSE06 single point in VASP, 4 runs (164 atoms): 1,514 to 2,201 s each on 16 vCPUs (AMD EPYC)."]}